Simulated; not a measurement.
{"formula": "YZn11Si", "space_group": "C2/m", "property": "orbital make-up of the electronic states", "method": {"name": "r²SCAN, with Löwdin's projections of the states", "program": "our DFT code", "known_error": "In our tests on 61 crystals, our DFT code and VASP agreed within 0.05 eV on a centre and 1 point on a share nine times in ten, but another choice of orbitals often changes a share by 10 to 60% of itself, and typically moves a centre by 0.1 eV, or by 0.3 for an early metal's d and 0.7 for a metal's p."}, "notes": ["Our DFT code projects the states on free atoms' orbitals, made orthogonal by Löwdin's method, and our own script averages over energy, so counts and shares are approximate.", "A shell's centre is the mean energy of the middle 80% of its filled states, over all its element's atoms, and its marks are the means around their 10% and 90% points. Its count includes its share of the bonds, so a formally empty shell has one too.", "In our tests against measurement (in arXiv:1505.05245 and arXiv:2007.11150), r²SCAN put the d states of Zn and Cd 1.6 to 3.2 eV too high.", "Energies are from the Fermi level, and states are counted down to −17 eV. A shell may have gaps between its marks, so its centre is a mean and needn't be a level. Weight in a distant band can pull a mark far out, and the centre too.", "Densities of states are of both spins, and are converged to about 5%, except beside narrow peaks and in dips. Those at the Fermi level are averaged over about 0.1 eV, so beside a steep edge they take in its tail.", "The d shell of Y is wide enough to take in part of the neighbours' states, so its weight in the filled states and at the Fermi level can be too high."], "caution": "Some of these results are doubtful; see the notes after them.", "structure": {"cell": {"a": 5.211, "b": 12.357, "c": 6.654, "beta": 112.89}, "sites": [["Y", "2a", 0, 0, 0], ["Zn", "2d", 0, 0.5, 0.5], ["Zn", "4e", 0.25, 0.25, 0], ["Zn", "8j", 0.1068, 0.3905, 0.2182], ["Zn", "8j", 0.184, 0.1782, 0.3548], ["Si", "2c", 0, 0, 0.5]], "relaxed_in": "r²SCAN", "starting_structure": "a calculated one from the Alexandria database"}, "values": {"filled_shells": {"Y 4d": {"electrons_per_atom": 3.1, "centre_eV": -2.5, "lower_mark_eV": -7.3, "upper_mark_eV": -0.5}, "Zn 3d": {"electrons_per_atom": 10.0, "centre_eV": -8.05, "lower_mark_eV": -8.8, "upper_mark_eV": -7.5}, "Si 3p": {"electrons_per_atom": 3.9, "centre_eV": -4.56, "lower_mark_eV": -8.7, "upper_mark_eV": -1.4}}, "states_at_the_fermi_level_per_eV_per_atom": 0.23, "mean_states_per_eV_per_atom_in_ranges_from_the_fermi_level": {"−1.5 to 0 eV": 0.27, "−0.3 to 0 eV": 0.23, "0 to 0.3 eV": 0.21, "0 to 1.5 eV": 0.28}, "shares_at_the_fermi_level_percent": {"Y 4d": 19, "Si 3p": 7, "Zn 3d": 3, "the rest": 71}, "states_at_the_fermi_level_per_eV_per_atom_of_its_element": {"Y 4d": 0.57, "Zn 3d": 0.007, "Si 3p": 0.21}}, "ground_state": {"method": "r²SCAN", "program": "our DFT code", "energy_above_hull_meV_per_atom": 74, "magnetic_order": "none"}, "notes_on_the_results": {"notes": ["Within 1.5 eV of the Fermi level the density of states, per eV and atom and averaged over about 0.1 eV, is highest (0.41) at the upper end of that range. Within 1.5 eV of the Fermi level it is lowest (0.20) at −0.65 eV.", "The rest of the states lies in shells that aren't named, such as most elements' outer s, or in no orbital, as between the atoms. At the Fermi level it is so large that the named shells are a poor description. Most metals' empty p shells aren't projected on, so their neighbours' counts and shares take in part of that weight."]}, "run_times": {"this_property": ["Our DFT code, r²SCAN single point with density of states (13 atoms, 384 k-points, 2,475-point k-mesh for the density of states): 62 s on 16 vCPUs (AMD EPYC)."]}}